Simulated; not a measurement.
{"title": "BH₂* + H* → BH* + H₂(g), at two bonded surface atoms (Ge–BH₂ and Ge–H) on otherwise H-covered Ge(110)", "sort": "elimination from an adsorbed fragment", "process": "epitaxy on Ge from the vapour, or its doping, pretreatment or contamination", "equation": "BH₂* + H* → BH* + H₂(g)", "surface": "H-covered Ge(110): unreconstructed. Each dangling bond bears H, except at the reacting site. The site is two bonded surface atoms (Ge and Ge), of which the first bears BH₂ and the second H. In the equation, * marks a group on the surface.", "series": [{"series": "elimination from an adsorbed fragment, as the reaction changes (crystal: Ge; face: (110); cover of the other sites: H; site: two bonded surface atoms)", "what_changes": "the reaction", "here": "BH₂* + H* → BH* + H₂(g), at two bonded surface atoms (Ge–BH₂ and Ge–H)"}, {"series": "elimination from an adsorbed fragment, as the crystal changes (reaction: BH₂* + H* → BH* + H₂(g); face: (110); cover of the other sites: H; site: two bonded surface atoms)", "what_changes": "the crystal", "here": "Ge, at two bonded surface atoms (Ge–BH₂ and Ge–H)"}, {"series": "elimination from an adsorbed fragment, as the face changes (reaction: BH₂* + H* → BH* + H₂(g); crystal: Ge; cover of the other sites: H)", "what_changes": "the face", "here": "(110), at two bonded surface atoms (Ge–BH₂ and Ge–H)"}], "method": {"slab": "The slab has 5 atomic layers, and was built at the bulk's r²SCAN+rVV10 lattice constants. Its lowest layer is held, as is the underside's ending of H. The top's reconstruction and cover were chosen, and weren't tested against others. For this record DFT relaxed all but the 24 held atoms of the slab's 86 (BGe₆₀H₂₅), in a periodic cell of 12.00 by 11.31 Å at 90° (1.36 nm²) that is 25 Å high.", "dft": "Plane-wave PAW DFT in our DFT code, with a cutoff of 510 eV (around which the plane waves fade out), a 2×2 mesh of k-points shifted from Γ by 0.5 and 0.5 of a step, Gaussian smearing of 0.02 eV and a dipole correction. Each gas is one molecule in a box, at the same cutoff. Structures were converged on r²SCAN+rVV10's own forces, to 0.03 eV/Å unless a doubt says otherwise, by our optimiser, in which a learned potential only chooses the next point. Each energy is then a single point with a search for lower electronic states, magnetic ones included. The values in HSE06-D3(BJ), rev-vdW-DF2, RPBE and ωB97M-V are such single points on r²SCAN+rVV10's structures, and not those methods' own minima or saddles. RPBE has no dispersion term, so can put a state that dispersion binds, as it does a large adsorbed molecule, far too high.", "search": "Paths were searched with the potential PET-MAD (PET-MAD-S 1.6, learned from r²SCAN without spin), with D3(BJ) added. From 4 choices of reacting atoms it relaxed 283 poses with the bonds half made, tried to climb from 2 of them to saddles, and drove the bonds from 30 other starts, and found 9 paths, repeats included. The choices were of these sorts: the group's H leaves with the other site's H; the group's H leaves with the other site's H, and its B atom bonds to that site. One of the lowest paths was then tried in DFT. A path, or another reaction altogether, may exist.", "zero_point_terms": "They are harmonic, from the vibrations of 9 atoms at and around the reacting bonds, with all the others held. Each is for r²SCAN+rVV10's own states, and needn't suit a method whose value is between others.", "warnings": "The optimiser's points go through the program's interface for dynamics, which can warn of a trajectory's energy whenever the search jumps to an unrelated structure. A real change of electronic state at a given structure shows against its single point, and is then listed as a doubt."}, "known_errors": ["This sort of step hasn't been checked against measurements. Where 17 of our saddles' energies from the gas were set against experiments, mostly for small molecules on silicon and metals, r²SCAN+rVV10 was off by 0.38 eV on average (70% of their mean size), and too low in 16. On the same structures the error was 0.30 eV (55%) in rev-vdW-DF2, 0.28 eV (51%) in RPBE.", "In 94 random steps of this kind, a second search with two to four times the tries found a path more than 0.1 eV lower, or one with no barrier, in 6, where barriers averaged 1.0 eV. Six slower ones hadn't ended, and neither search can find a mechanism that wasn't among its routes.", "On our structures, mostly of non-metals, VASP's single points repeated 133 of r²SCAN+rVV10's barriers to 0.008 eV on average (1% of their mean size), and 159 reaction energies to 0.012 eV (1%). A finer k-mesh moved such values by under 0.01 eV on average (under 1%), and by 0.17 eV at most.", "Energies are electronic ones, extrapolated to no smearing, with no zero-point, thermal or entropy terms and no spin–orbit coupling. They hold for this slab and coverage, and the slab's size wasn't varied for this case."], "doubts": ["Some of these results are doubtful; see the notes after them."], "reacting_bonds": {"where_the_product's_search_began": "the group's H leaves with the other site's H, and its B atom bonds to that site", "bonds_to_form": ["H86–H83", "B84–Ge4"], "bonds_to_break": ["B84–H86", "Ge4–H83"]}, "outcome": "No path for this step was found, so the barrier is unknown. One search ended thus: “It reacted in another way first.” The product is the lowest that a separate search with the potential found, relaxed by DFT.", "values": [{"quantity": "barrier", "definition": "No path was found.", "eV": null}, {"quantity": "reaction energy", "definition": "The energy of the products apart less that of the surface before the step. It's negative where the step releases energy.", "eV": {"r²SCAN+rVV10": 1.58, "HSE06-D3(BJ)": 1.69, "rev-vdW-DF2": 1.28, "RPBE": 1.16, "ωB97M-V": 1.98}, "agreement": "The slab's 4 methods with dispersion agree on the sign, and span 0.70 eV, or 44% of r²SCAN+rVV10's value. RPBE, without dispersion, has the same sign as r²SCAN+rVV10.", "zero_point_term_to_add_eV": {"r²SCAN+rVV10": -0.16}}], "states": {"about": "All of these are r²SCAN+rVV10's, unless a key names another method. An atom's number is its place in the cell, and a bonded neighbour is any atom within about 1.3 times the sum of the covalent radii, which at a saddle can be a mere contact. Energies count from the surface before the step, with any arriving gas far away. Stiff vibrations are the harmonic ones above 1300 cm⁻¹, of the atoms around the reacting bonds alone. Bader's charges are left out where their basins were doubtful, and on a slab with covalent bonds between like atoms, where their signs can mislead. Löwdin's are on another scale, and are too positive by the electrons that their orbitals miss, as their mean shows. A slab's gap and edges are those of the whole thin slab at its k-points, surface states and underside included, so they aren't the material's own. Those points omit Γ, so they can overstate even the slab's gap, and serve only to compare states. Where a molecule has no bound empty level, its LUMO is a state of its box. The dipole is the whole cell's, and is positive where its positive end is on top.", "in_order": [{"state": "the surface before the step", "is": "a minimum", "energy_eV": 0.0, "lengths_Å": {"H86–H83": 4.91, "B84–Ge4": 3.68, "B84–H86": 1.19, "Ge4–H83": 1.54}, "stiff_vibrations_per_cm": [2036, 2042, 2584, 2680], "bonded_neighbours_Å": {"Ge4": "H83 1.54, Ge7 2.43, Ge16 2.43, Ge8 2.44", "H83": "Ge4 1.54", "B84": "H86 1.19, H85 1.19, Ge8 2.04", "H86": "B84 1.19"}, "loewdin_charges_e": {"Ge4": 0.09, "H83": -0.03, "B84": -0.13, "H86": 0.07, "mean of all atoms": 0.03}, "gap_eV": {"r²SCAN+rVV10": 1.58, "HSE06-D3(BJ)": 2.0}, "band_edges_from_the_vacuum_eV": {"r²SCAN+rVV10": {"highest_filled": -4.98, "lowest_empty": -3.4}, "HSE06-D3(BJ)": {"highest_filled": -5.14, "lowest_empty": -3.14}}, "dipole_e_Å": -0.01}, {"state": "the surface after the step", "is": "a minimum", "lengths_Å": {"B84–Ge4": 2.02}, "stiff_vibrations_per_cm": [2041, 2689], "bonded_neighbours_Å": {"Ge4": "B84 2.02, Ge16 2.50, Ge7 2.52", "B84": "H85 1.19, Ge8 1.96, Ge4 2.02"}, "loewdin_charges_e": {"Ge4": 0.09, "B84": -0.34, "mean of all atoms": 0.03}, "gap_eV": {"r²SCAN+rVV10": 1.48, "HSE06-D3(BJ)": 1.83}, "band_edges_from_the_vacuum_eV": {"r²SCAN+rVV10": {"highest_filled": -4.99, "lowest_empty": -3.51}, "HSE06-D3(BJ)": {"highest_filled": -5.13, "lowest_empty": -3.3}}, "dipole_e_Å": -0.05, "other_bonds_since_the_reactants": "Ge4–Ge8 parted"}, {"state": "the leaving gas", "is": "a molecule of H₂", "lengths_Å": {"H86–H83": 0.74}, "stiff_vibrations_per_cm": [4429], "bonded_neighbours_Å": {"H83": "H86 0.74", "H86": "H83 0.74"}, "loewdin_charges_e": {"H83": 0.04, "H86": 0.04, "mean of all atoms": 0.04}, "homo_lumo_gap_eV": {"r²SCAN+rVV10": 10.91, "HSE06-D3(BJ)": 11.48}}]}, "structures": {"about": "Positions in Å of the reacting groups and the atoms that hold them, with the vacuum along +z. The slab is periodic in its plane, so two bonded atoms may be printed a cell apart. The minima and saddles are r²SCAN+rVV10's.", "the surface before the step": "Ge4 2.01 4.27 15.18; Ge7 0.00 5.64 15.19; Ge8 4.00 5.68 15.26; Ge16 2.00 2.83 13.22; H83 2.00 3.36 16.43; B84 4.02 6.77 16.98; H85 3.00 7.07 17.51; H86 5.06 7.06 17.48", "the surface after the step": "Ge4 1.71 3.84 15.60; Ge7 -0.02 5.64 15.24; Ge8 4.06 5.73 15.16; Ge16 2.04 2.90 13.30; B84 2.58 5.46 16.41; H85 2.20 5.92 17.44"}, "notes_on_the_results": {"doubts": ["By the surface after the step, Ge4–Ge8 parted too. The equation doesn't show that, and the energies include it."]}, "run_times": ["relaxations with the learned potential PET-MAD and D3(BJ) (86 atoms): 43 s on 8 vCPUs (AMD EPYC).", "search for the step's paths with the learned potential PET-MAD and D3(BJ), 2 runs (86 atoms): 3,003 to 4,749 s each on 16 vCPUs (AMD EPYC, Intel Xeon).", "r²SCAN+rVV10 relaxation in our DFT code, with the learned potential PET-MAD choosing the steps, 5 runs (84 to 86 atoms): 142 to 751 s each on 16 vCPUs (AMD EPYC, Intel Xeon).", "r²SCAN+rVV10 single point in our DFT code, with a search for lower electronic states, 3 runs (84 to 86 atoms): 356 to 572 s each on 16 vCPUs (Intel Xeon).", "r²SCAN+rVV10 search for saddles and their ends in our DFT code, with the learned potential PET-MAD choosing the steps, 2 runs (86 atoms): 1,102 to 6,295 s each on 16 vCPUs (AMD EPYC, Intel Xeon).", "search for the lowest product with the learned potential PET-MAD and D3(BJ) (86 atoms): 221 s on 16 vCPUs (AMD EPYC).", "r²SCAN+rVV10 relaxation of a molecule in our DFT code, with the learned potential PET-MAD choosing the steps (2 atoms): 35 s on 8 vCPUs (Intel Xeon).", "r²SCAN+rVV10 single point of a molecule in our DFT code, with a search for lower electronic states (2 atoms): 24 s on 8 vCPUs (AMD EPYC).", "rev-vdW-DF2 single point of a molecule in our DFT code, with a search for lower electronic states (2 atoms): 10 s on 8 vCPUs (AMD EPYC).", "RPBE single point of a molecule in our DFT code, with a search for lower electronic states (2 atoms): 9 s on 8 vCPUs (Intel Xeon).", "HSE06-D3(BJ) single point of a molecule in our DFT code, with a search for lower electronic states (2 atoms): 11 s on 8 vCPUs (Intel Xeon).", "ωB97M-V single point of a molecule in our DFT code, with a search for lower electronic states (2 atoms): 81 s on 8 vCPUs (Intel Xeon).", "rev-vdW-DF2 single point in our DFT code, with a search for lower electronic states, 2 runs (84 to 86 atoms): 109 to 112 s each on 16 vCPUs (AMD EPYC, Intel Xeon).", "RPBE single point in our DFT code, with a search for lower electronic states, 2 runs (84 to 86 atoms): 76 to 211 s each on 16 vCPUs (AMD EPYC, Intel Xeon).", "HSE06-D3(BJ) single point in our DFT code, with a search for lower electronic states, 2 runs (84 to 86 atoms): 23 to 26 s each on one H100.", "ωB97M-V single point in our DFT code, with a search for lower electronic states, 2 runs (84 to 86 atoms): 61 to 62 s each on one H100.", "r²SCAN+rVV10 force constants by finite differences in our DFT code, 2 runs (84 to 86 atoms): 950 to 1,512 s each on 16 vCPUs (Intel Xeon).", "r²SCAN+rVV10 force constants by finite differences in our DFT code (2 atoms): 20 s on 8 vCPUs (AMD EPYC)."]}